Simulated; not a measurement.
{"formula": "Ru2RhGa3", "space_group": "Cmmm", "property": "relaxed structure and formation energy", "method": {"name": "r²SCAN", "program": "dft", "known_error": "On alloys and other crystals with few anions or none in our tests, it missed measured formation enthalpies by 0.05 eV per atom and volumes by 1.5% on average. Its competing phases and elements may have used any of our builds. Put on one zero, their energies agreed within 0.13 meV per atom in nine of ten, but about one magnetic run in fifty ended in another state."}, "notes": ["A learned potential took the relaxation's first steps, and DFT finished it. No distortion of lower symmetry was looked for, except any that an order of spins or orbitals brings, so the crystal may be unstable against one.", "The hull is built from a list of measured and predicted phases of these elements, in the same method. Most of those were relaxed by a learned potential and then loosely by DFT, which in a few left the potential's cell as it was.", "In our tests the cohesive energies of 22 transition metals missed by 0.4 eV per atom on average, and a compound carries its elements' errors in proportion.", "The states at the Fermi level are averaged over about 0.1 eV.", "A label such as Ga1 counts that element's sites, in the structure's order.", "The formation energy is relative to hcp Ru, fcc Rh and α-Ga.", "Our list of phases has no other structure of this formula, so none was compared."], "structure": {"cell": {"a": 4.233, "b": 12.702, "c": 3.006}, "sites": [["Ru", "4i", 0, 0.3358, 0], ["Rh", "2a", 0, 0, 0], ["Ga", "2c", 0.5, 0, 0.5], ["Ga", "4j", 0, 0.1691, 0.5]], "relaxed_in": "r²SCAN", "before_relaxation": {"source": "a guess, made by putting other elements into another crystal's structure, and relaxing or resizing it with learned potentials", "space_group": "Cmmm", "cell": {"a": 4.241, "b": 12.745, "c": 2.998}, "sites": [["Ru", "4i", 0, 0.3359, 0], ["Rh", "2a", 0, 0, 0], ["Ga", "2c", 0.5, 0, 0.5], ["Ga", "4j", 0, 0.1695, 0.5]]}}, "values": {"formation_energy_eV_per_atom": -0.493, "energy_above_hull_meV_per_atom": 2, "cohesive_energy_eV_per_atom": 4.92, "band_gap_eV": 0.0, "states_at_fermi_level_per_eV_per_atom": 0.53, "unenhanced_sommerfeld_coefficient_mJ_per_K2_per_mol_of_atoms": 1.24, "density_g_per_cm3": 10.57, "volume_Å3_per_atom": 13.47, "magnetic_order": "none", "dimensions_of_bonding": 3, "is_polar": false, "nearest_neighbours_Å": {"Ru–Ga": 2.57, "Rh–Ga": 2.6}, "neighbours": {"Ru": "8 Ga (2 at 2.57 and 6 at 2.60 Å), 2 Rh at 2.97 Å and 4 Ru (2 at 3.01 and 2 at 3.04 Å)", "Rh": "8 Ga (4 at 2.60 and 4 at 2.62 Å), 4 Ru at 2.97 Å and 2 Rh at 3.01 Å", "Ga1": "4 Ru at 2.57 Å, 4 Rh at 2.60 Å and 6 Ga (2 at 3.01 and 4 at 3.02 Å)", "Ga2": "6 Ru at 2.60 Å, 2 Rh at 2.62 Å and 6 Ga (2 at 2.95, 2 at 3.01 and 2 at 3.02 Å)"}, "lowest_mixture_of_other_formulas": [{"formula": "RuRhGa2", "space_group": "Fm-3m", "share_of_atoms": 0.667, "formation_energy_eV_per_atom": -0.578, "structure_is_from": "the Materials Project"}, {"formula": "RuGa2", "space_group": "Fddd", "share_of_atoms": 0.25, "formation_energy_eV_per_atom": -0.439, "structure_is_from": "the Materials Project"}, {"formula": "Ru", "share_of_atoms": 0.083}], "energy_above_that_mixture_meV_per_atom": 2}, "notes_on_the_results": {"notes": ["The relaxed crystal is itself among the listed phases, one built by analogy with a form of LiRu₂Ga₃.", "No lower state came from starting with parallel or opposed spins."]}, "run_times": {"relaxation_and_ground_state": ["The learned potential PET-MAD, first guess at the structure, which DFT may not use (6 atoms): 9 s on 4 vCPUs (AMD EPYC).", "r²SCAN single point, 10 runs: from 9 s (6 atoms, 384 k-points, light settings) to 34 s (12 atoms, 192 k-points, spin-polarised, light settings) on 4 vCPUs (AMD EPYC), summing to 3.0 min.", "r²SCAN single point (12 atoms, 192 k-points, spin-polarised, light settings): 11 s on 16 vCPUs (AMD EPYC).", "r²SCAN relaxation (6 atoms, 432 k-points, 5 steps): 14 s on 4 vCPUs (AMD EPYC).", "r²SCAN relaxation (6 atoms, 1,080 k-points, 4 steps): 11 s on 16 vCPUs (AMD EPYC).", "r²SCAN single point with band energies (6 atoms, 486 k-points, bands at 415 k-points): 9 s on 16 vCPUs (AMD EPYC).", "Together these used 22 vCPU-minutes."]}}